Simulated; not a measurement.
{"formula": "La3Au8Ga3", "space_group": "C2/m", "property": "plasma frequency and Fermi velocity", "method": {"name": "r²SCAN", "program": "The DFT code and BoltzTraP2 26.3.1", "known_error": "In our tests on 28 metals, its plasma frequencies missed the measured ones by 13% in the median and were mostly too high, most of all in the magnets Fe and FeSn, at 1.7 and 2.6 times the measured."}, "notes": ["BoltzTraP2 interpolated the bands from 4236 irreducible k-points. The sums over the Fermi surface are at 300 K, without spin–orbit coupling. The plasma frequency is Drude's, unscreened. All electrons are taken to have one mean free path λ, which isn't calculated. Correlations that make electrons heavier are left out."], "values": {"plasma_frequency_eV": 3.42, "rms_fermi_velocity_1e5_m_per_s": 4.58, "resistivity_times_mean_free_path_1e-16_ohm_m2": 20.8, "lowest_plasma_frequency_eV": 2.69, "highest_plasma_frequency_eV": 4.17, "resistivity_times_mean_free_path_along_best_axis_1e-16_ohm_m2": 14.3, "resistivity_times_mean_free_path_along_worst_axis_1e-16_ohm_m2": 33.1}, "structure": {"cell": {"a": 16.555, "b": 4.644, "c": 9.136, "beta": 122.53}, "sites": [["La", "2a", 0, 0, 0], ["La", "4i", 0.2955, 0, 0.2774], ["Au", "4i", 0.1254, 0, 0.8372], ["Au", "4i", 0.1409, 0, 0.4263], ["Au", "4i", 0.3521, 0, 0.9698], ["Au", "4i", 0.4916, 0, 0.6692], ["Ga", "2c", 0, 0, 0.5], ["Ga", "4i", 0.3318, 0, 0.6738]], "relaxed_in": "r²SCAN", "starting_structure": "a calculated one from the Alexandria database"}, "ground_state": {"method": "r²SCAN", "program": "dft", "energy_above_hull_meV_per_atom": 23, "magnetic_order": "none"}, "notes_on_the_results": {"notes": ["The plasma frequency is 4.17 eV along b, 3.24 normal to the ab plane and 2.69 along a, with a root mean square of 3.42. On their own k-mesh, these sums have 0.45 states per eV and atom at the Fermi level.", "The resistivity times λ is 14.3 × 10⁻¹⁶ Ω m² along b, 22.6 at 8° from the normal to the ab plane and 33.1 at 8° from a, with a harmonic mean of 20.8."]}, "run_times": {"this_property": ["r²SCAN single point with band energies, 14 runs (14 atoms, 144 k-points): from 12 s (bands at 72 k-points) to 72 s (bands at 848 k-points) on 16 vCPUs (AMD EPYC), summing to 12 min.", "BoltzTraP2, band interpolation and Boltzmann transport, 4 runs (14 atoms, 7 bands): from 3 s (72 irreducible k-points) to 11 s (1,564 irreducible k-points) on 4 vCPUs (Intel Xeon), summing to 23 s.", "BoltzTraP2, band interpolation and Boltzmann transport (14 atoms, 7 bands, 4,236 irreducible k-points): 45 s on 32 vCPUs (Intel Xeon).", "Together these used 3.6 vCPU-hours."]}}